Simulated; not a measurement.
{"formula": "W2MoTe2Se4", "space_group": "P3m1", "property": "refractive index and optical absorption", "method": {"name": "r²SCAN+rVV10 by independent particles, moved to HSE06's gap, without excitons, local fields, phonons or spin–orbit coupling", "program": "dft", "known_error": "In our tests on 54 crystals with direct gaps over 1.2 eV, it missed the refractive index measured below the gap by 3% on average, while Abbe numbers were about a quarter too high, and absorption near the edge was often only half the measured."}, "notes": ["Local fields would lower the index and the absorption most for light polarised perpendicular to its layers. In our tests on four layered semiconductors, that index less the one within the layers was 0.2 to 0.6 too high, so a large birefringence may be half the real one, and a small one many times too small or of the wrong sign. If p, d or f levels of W and Te form a band edge, spin–orbit coupling mixes them, which can brighten a weak or forbidden transition, though not one that parity forbids, and can shrink the spread between polarisations.", "The remaining notes are on the crystal's structure and ground state.", "The ground state's two gaps alone don't show whether spin–orbit coupling has inverted the bands.", "Without spin–orbit coupling, a narrow gap in r²SCAN+rVV10 of a compound of Sb, Te, Hg or Tl can be too wide as well as too narrow.", "With spin–orbit coupling a gap in r²SCAN+rVV10 is usually too narrow, unless the bands are inverted, so it needn't be nearer the real one than the gap without."], "caution": "Some of these results are doubtful; see the notes after them.", "structure": {"cell": {"a": 3.376, "c": 20.884}, "sites": [["W", "1a", 0, 0, 0], ["W", "1a", 0, 0, 0.3604], ["Mo", "1b", "1/3", "2/3", 0.6714], ["Te", "1b", "1/3", "2/3", 0.0893], ["Te", "1b", "1/3", "2/3", 0.9106], ["Se", "1a", 0, 0, 0.5932], ["Se", "1a", 0, 0, 0.7497], ["Se", "1b", "1/3", "2/3", 0.2819], ["Se", "1b", "1/3", "2/3", 0.4389]], "relaxed_in": "r²SCAN+rVV10", "starting_structure": "a calculated one from the Alexandria database"}, "values": {"refractive_index_at_long_wavelengths": 3.63, "electronic_permittivity": 13.2, "refractive_index_at_589_nm": 4.33, "refractive_index_at_589_nm_by_polarisation": {"across c": 4.73, "along c": 3.46}, "birefringence_at_long_wavelengths": 0.796, "birefringence_at_589_nm": 1.265, "abbe_number": null, "onset_of_direct_absorption_at_1_per_μm_eV": 1.49, "onset_above_band_gap_eV": 0.68, "onset_of_direct_absorption_at_10_per_μm_eV": 1.8, "direct_absorption_at_589_nm_per_μm": 17, "efficiency_of_an_ideal_solar_cell_0.5_μm_thick_by_direct_absorption_percent": 14.6}, "ground_state": {"method": "r²SCAN+rVV10", "program": "dft", "energy_above_hull_meV_per_atom": 66, "magnetic_order": "none"}, "notes_on_the_results": {"notes": ["Every transition is moved up by 0.26 eV, which makes the least direct gap 0.81 eV, as in HSE06. That is also its band gap.", "The transition across r²SCAN+rVV10's least direct gap, at H, is forbidden or nearly so: its Kane energy 2|p|²/m is under 0.01 eV. The first transition at that point whose mean Kane energy is 1 eV or more lies 0.87 eV higher.", "Direct absorption that is under 1 per μm, but can still matter in a thick piece, begins at the least direct gap of 0.81 eV.", "Some polarisation reaches 1 per μm at 1.48 eV, and at 1.89 eV all of them do, a spread of 0.41 eV. By axis, it is first reached at 1.48 eV across c and 1.89 eV along c.", "Up to 8 eV, the mean ε₂, smoothed by 0.1 eV, has peaks of 15 at 2.7 eV and 16 at 4.8 eV.", "Light of 589 nm lies above the direct gap, so the index there is the real part of a complex one, which we haven't tested and which can change fast with the wavelength. The mean index rises by 0.2365 from 656 to 486 nm, for an Abbe number of 14.1, which doesn't count, since the crystal absorbs at or near those wavelengths.", "Sunlight (AM1.5G) offers 53.9 mA/cm² above the band gap of 0.81 eV, of which a film 500 nm thick on a mirror, with no reflection at its front, absorbs 31.0. With only the radiative loss of a perfect absorber with that gap, a film's efficiency would be 14.6%.", "Spin–orbit coupling, which is left out, narrows the least direct gap by 0.32 eV, and may move the onsets by as much. A solar cell's efficiency could be far from this one.", "The onsets share the error of HSE06's gap. In our tests on 27 semiconductors to which it gave under 1 eV, HSE06 missed the measured gap by 0.2 eV on average.", "The remaining notes are on the crystal's structure and ground state.", "Another structure of this formula, one from the Materials Project in space group P-6m2, lies 26 meV per atom below the crystal."]}, "run_times": {"this_property": ["HSE06 single point with band energies (9 atoms, 144 k-points, bands at 7 k-points): 2.1 min on 16 vCPUs (Intel Xeon).", "HSE06 single point (9 atoms, 144 k-points): 48 s on 16 vCPUs (Intel Xeon).", "r²SCAN+rVV10 single point with independent-particle optics (9 atoms, 225 k-points, 123 bands, k·p interpolation between the k-points): 65 s on 4 vCPUs (Intel Xeon).", "r²SCAN+rVV10 single point with independent-particle optics (9 atoms, 225 k-points, 1 k-point for the optics, 29 empty bands): 64 s on 4 vCPUs (Intel Xeon).", "Together these used 55 vCPU-minutes."]}}